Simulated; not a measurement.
{"formula": "Sb2S3", "space_group": "C2/m", "property": "surface energy and band edges", "of": {"face": "(2 0 -1)", "termination": "SbS, with SbS at 0.52 Å and S at 0.93 Å beneath it as cut"}, "method": {"name": "r²SCAN+rVV10 on a slab, with HSE06 for the band edges that are marked so", "program": "dft", "known_error": "In our tests on ten faces, ionisation energies were on average 0.4 eV off in HSE06 and 0.8 in r²SCAN, and up to 1.1 and 1.7 too low (MgO), and seven faces' affinities 0.3 and 0.4 eV off on average, and up to 0.9 and 1.2; the surface energy is untested."}, "notes": ["Layers, chains or molecules can stay where the learned potential left them, with forces under the limit, so the outer atoms' moves are unsure.", "The cut breaks no bond between nearest neighbours.", "The slab is bare and stoichiometric. A learned potential (PET-OMat) chose its cut and starting positions, from which r²SCAN+rVV10 relaxed it, with its middle held. A reconstruction may have been missed.", "The values leave out spin–orbit coupling.", "The remaining notes are on the crystal's structure and ground state.", "The gap in r²SCAN+rVV10 is typically 20 to 30% too narrow, by our tests."], "caution": "The crystal's structure or ground state is in some doubt; see the notes after the results.", "values": {"surface_energy_J_per_m2": 0.21, "ionisation_energy_eV": 5.08, "electron_affinity_eV": 3.73, "ionisation_energy_hse06_eV": 5.29, "electron_affinity_hse06_eV": 3.53, "gap_at_face_eV": 1.35, "tensile_surface_stress_averaged_over_directions_N_per_m": 0.0, "outer_atoms_move_out_from_slab_middle_A": {"Sb": 0.16, "S": 0.12}}, "structure": {"cell": {"a": 14.374, "b": 3.793, "c": 9.482, "beta": 97.82}, "sites": [["Sb", "4i", 0.0068, 0, 0.2928], ["Sb", "4i", 0.2461, 0, 0.6832], ["S", "4i", 0.1509, 0, 0.1715], ["S", "4i", 0.3533, 0, 0.5034], ["S", "4i", 0.4301, 0, 0.1468]], "relaxed_in": "r²SCAN+rVV10", "starting_structure": "a guess, made by putting other elements into another crystal's structure, and relaxing or resizing it with learned potentials", "slab": {"atoms": 40, "thickness_A": 24.3, "surface_cell": {"a": 3.79, "b": 11.25, "gamma": 80.3}}}, "ground_state": {"method": "r²SCAN+rVV10", "program": "dft", "energy_above_hull_meV_per_atom": 41, "magnetic_order": "none"}, "notes_on_the_results": {"notes": ["The remaining notes are on the crystal's structure and ground state.", "Started from a learned potential's guess instead, DFT relaxes the crystal into another form, with space group C2/m and 24.91 Å³ per atom, which is 13 meV per atom lower.", "The crystal lies 41 meV per atom above another structure of this formula, one from the Materials Project in space group Pnma."]}, "run_times": {"this_property": ["The learned potential PET-OMat, first guess at the structure, which DFT may not use (10 atoms): 10 s on 4 vCPUs (AMD EPYC).", "The learned potential PET-OMat, screening and relaxations of candidate slabs, 3 runs (at most 128 atoms): from 45 s (1 face) to 3.7 min (16 faces) on 16 vCPUs (Intel Xeon), summing to 5.4 min.", "r²SCAN+rVV10 relaxation in a fixed cell, 6 runs (cell with vacuum): from 16 s (30 atoms, 15 k-points, 2 steps) to 43 s (30 atoms, 10 k-points, 12 steps) on 16 vCPUs (AMD EPYC), summing to 2.9 min.", "r²SCAN+rVV10 single point, 5 runs: from 11 s (10 atoms, 48 k-points) to 19 s (20 atoms, 18 k-points, cell with vacuum) on 4 vCPUs (AMD EPYC), summing to 71 s.", "r²SCAN+rVV10 single point, 7 runs (cell with vacuum): from 10 s (30 atoms, 18 k-points) to 17 s (40 atoms, 18 k-points) on 16 vCPUs (AMD EPYC), summing to 99 s.", "r²SCAN+rVV10 single point with band energies, 3 runs (cell with vacuum): from 36 s (30 atoms, 18 k-points, bands at 32 k-points) to 39 s (40 atoms, 12 k-points, bands at 26 k-points) on 16 vCPUs (AMD EPYC), summing to 1.9 min.", "r²SCAN+rVV10 single point with band energies, 2 runs (10 atoms, bands at 1 k-point): 11 s (36 k-points) and 13 s (60 k-points) on 4 vCPUs (AMD EPYC).", "HSE06 single point with band energies (10 atoms, 60 k-points, bands at 6 k-points): 26 s on 16 vCPUs (AMD EPYC).", "HSE06 single point, 3 runs (8 k-points, cell with vacuum): from 3.4 min (20 atoms) to 25 min (30 atoms) on 16 vCPUs (AMD EPYC), summing to 44 min.", "Together these used 15 vCPU-hours.", "These runs were for 3 cuts of its faces together."]}}